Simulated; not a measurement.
{"title": "GaCl₃ leaving (*AsH)(*Cl)GaCl₂, on bare In₀.₅Ga₀.₅As(110) (after 3 HCl)", "sort": "desorption of a product", "process": "chemical etching, by neutral molecules or atoms in a vacuum, with no ions, light or solvent", "equation": "(*AsH)(*Cl)GaCl₂ → the surface without it + GaCl₃(g)", "notation": "A star marks an atom that is bound to the rest of the solid, a dot a dangling bond, and (g) one molecule or atom in the gas.", "surface": "bare In₀.₅Ga₀.₅As(110). The surface had already been through *Ga + *As + HCl(g) → *Ga–Cl + *As–H. Then came *GaCl + *As + HCl(g) → *GaCl–Cl + *As–H. Then came *GaCl₂ + *As + HCl(g) → *GaCl₂–Cl + *As–H. Each earlier step gave the lowest such product that a search found, whatever its barrier. A freer search of one of those steps ended with another bond broken, and the search for this step didn't start from that form, whatever its energy.", "series": [{"series": "A surface atom desorbs with its end groups (the earlier steps: 3 × HCl on one cation; what leaves with it: Cl₃)", "what_changes": "the surface and its site", "here": "bare In₀.₅Ga₀.₅As(110); Ga"}, {"series": "A surface atom desorbs with its end groups (the surface: bare In₀.₅Ga₀.₅As(110); the earlier steps: 3 × HX on one Ga; what leaves with it: X₃; the atom: Ga)", "what_changes": "the halogen X", "here": "Cl"}], "method": {"slab": "The slab was cut from the bulk crystal, with 5 atomic layers and a bare, relaxed back. The lowest 2 are held. For this record DFT relaxed all but the 24 held atoms of the slab's 66 (Ga₁₅In₁₅As₃₀H₃Cl₃), in a periodic cell of 10.16 by 14.35 Å at 90° (1.46 nm²) that is 25 Å high. The cell's sides and the held atoms' places were set beforehand, with our DFT code, another plane-wave PAW code.", "dft": "Plane-wave PAW DFT in VASP 6.6.1, with a cutoff of 500 eV, a 2×2 mesh of k-points shifted from Γ by 0.5 and 0.5 of a step, Gaussian smearing of 0.01 eV and a dipole correction. Each gas is one molecule in a box, at the same cutoff. The PAW datasets are VASP's As_GW, As_d, Cl_h, Ga_d, H_GW and In_d, whose projectors are applied in real space on slabs. Of an element's two, the one with the d shell as valence is for its atoms in the bonds that the search named, those that leave, those bound to N, O or F before the step, and a gas's. Structures were converged on r²SCAN+rVV10's own forces, to 0.03 eV/Å unless a doubt says otherwise, by our optimiser, in which a learned potential only chooses the next point. Each energy is then a single point from a fresh start, with its total moment held at a whole number. Where a closed shell on a slab had orbitals that polarise easily, or a narrow gap, a start with opposed moments was tried too, and a triplet if that won, if the gap was narrow or, in r²SCAN+rVV10, if one atom had filled and empty levels close together. A molecule with a small gap was tried at other total moments. Other methods began from r²SCAN+rVV10's moments, and on a slab kept an open shell's total. The lowest state is given, and that search can miss a lower one. The values in HSE06-D3(BJ), rev-vdW-DF2 and RPBE are such single points on r²SCAN+rVV10's structures, and not those methods' own minima or saddles. RPBE has no dispersion term, so can put a state that dispersion binds, as it does a large adsorbed molecule, far too high. Short launches in RPBE start each run, seed its spins, and print the charges of r²SCAN+rVV10's orbitals, which they then hold still. Their energies and forces, of which VASP can warn, aren't used. HSE06's exact exchange is on VASP's coarser grid (PRECFOCK = Fast), which by an estimate puts about 1% of such cases off by 0.02 to 0.05 eV, or over 10% of a small value.", "search": "Paths were searched with the potential PET-MAD (PET-MAD-S 1.6, learned from r²SCAN without spin), with D3(BJ) added. From 1 choice of reacting atoms it relaxed 80 poses with the bonds half made, tried to climb from 4 of them to saddles, and drove the bonds from 10 other starts, and found 10 paths, repeats included. One of the lowest paths was then tried in DFT. A lower path, or another reaction altogether, may exist. Beside those counts, a second search from 23 new starts, with another learned potential, offered DFT no further path. The lowest product was also sought by a second search, from new starts.", "zero_point_terms": "They are harmonic, from the vibrations of 10 atoms at and around the reacting bonds, with all the others held. DFT's are from central differences of 0.03 Å, which soften the turning of an X–H, so that a free H₂'s or HF's reads up to about 200i cm⁻¹. "}, "known_errors": ["This sort of step hasn't been checked against measurements. Where 17 saddles from the same search were set against experiments, mostly for small molecules on silicon and metals, r²SCAN+rVV10's energy from the gas was off by 0.38 eV on average (70% of their mean size), and too low in 16. These checks, and any counts of repeated searches, are from calculations in our DFT code, another code. The quickest 26 of 28 steps that were searched afresh in both codes had the same sort of outcome, though in one a search found only a part of the path. Their r²SCAN+rVV10 barriers and other energies differed by a mean 0.018 eV (under 2%), and by at most 0.05 eV but for two reaction energies (0.13 and 0.28 eV), whose searches probably found different products. The other 2 weren't compared.", "In a random 44 steps with a whole barrier, a harder search from another seed moved that by a mean 0.04 eV (3%), and lowered no highest saddle by over 0.05 eV, but in two it found only a barrier 0.3 or 0.5 eV (5 or 48%) higher. Of eight with a partial or stray path, it lowered one by 1.05 eV (75% of those barriers' mean). Of 11 with no barrier, it gave a saddle in one. ", "Energies are electronic ones, extrapolated to no smearing, with no zero-point, thermal or entropy terms and no spin–orbit coupling. They hold for this slab and coverage, and the slab's size wasn't varied for this case.", "A surface that earlier steps prepared may not be in its lowest form. "], "doubts": ["The alloy is modelled as ordered, with alternate cube planes of In and Ga, so that the two alternate along the face's chains."], "reacting_bonds": {"mechanism_searched": "The reacting Ga atom and its Cl₃ are drawn away from every atom that holds them. They may rest on others before they desorb.", "site_and_mechanism": "directly", "bonds_to_break": ["Ga55–As58", "Cl63–In53"]}, "outcome": "No saddle was found. The atoms were dragged into the product's bonding, and fell out of it when they were let go. So as far as it was followed, the step needs only the rise to the products apart. The rest of the way to the gas wasn't calculated.", "values": [{"quantity": "rise with no saddle", "definition": "The energy of the products apart less that of the surface before the step. r²SCAN+rVV10 found no saddle on the way. The other methods didn't test for one.", "eV": {"r²SCAN+rVV10": 1.62, "HSE06-D3(BJ)": 1.79, "rev-vdW-DF2": 1.41, "RPBE": 0.51}, "agreement": "The slab's 3 methods with dispersion span 0.38 eV, or 23% of r²SCAN+rVV10's value.", "zero_point_term_to_add_eV": {"r²SCAN+rVV10": -0.03}}, {"quantity": "reaction energy", "definition": "The energy of the products apart less that of the surface before the step. It's negative where the step releases energy. The surface after is the lowest of 2 relaxed forms.", "eV": {"r²SCAN+rVV10": 1.62, "HSE06-D3(BJ)": 1.79, "rev-vdW-DF2": 1.41, "RPBE": 0.51}, "agreement": "The slab's 3 methods with dispersion agree on the sign, and span 0.38 eV, or 23% of r²SCAN+rVV10's value. RPBE, without dispersion, has the same sign as r²SCAN+rVV10.", "zero_point_term_to_add_eV": {"r²SCAN+rVV10": -0.03}}], "notes": ["A separate search over sites and conformers found no product of this equation alone that lies more than 0.05 eV below this path's."], "states": {"about": "All of these are r²SCAN+rVV10's, unless a key names another method. An atom's number is its place in the cell, and a bonded neighbour is any atom within about 1.3 times the sum of the covalent radii, which at a saddle can be a mere contact. Energies count from the surface before the step, with any arriving gas far away. Stiff vibrations are the harmonic ones above 1300 cm⁻¹, of the atoms around the reacting bonds alone. A slab's gap and edges are those of the whole thin slab at its k-points, surface states and underside included, so they aren't the material's own. Those points omit Γ, so they can overstate even the slab's gap, and serve only to compare states. Where a molecule has no bound empty level, its LUMO is a state of its box. The dipole is the whole cell's, and is positive where its positive end is on top. Bader's charges are from VASP's smooth valence density, in basins that critic2 found, and in tests lay up to 0.23 e from those of our DFT code (about 6% of Si's, and 10% of H's). ", "in_order": [{"state": "the surface before the step", "is": "a minimum", "energy_eV": 0.0, "lengths_Å": {"Ga55–As58": 2.45, "Cl63–In53": 2.65}, "stiff_vibrations_per_cm": [2177], "bonded_neighbours_Å": {"In53": "As50 2.58, As38 2.60, As58 2.63, Cl63 2.65", "Ga55": "Cl65 2.14, Cl61 2.15, Cl63 2.34, As58 2.45", "As58": "H66 1.52, Ga55 2.45, In53 2.63, In42 2.68", "Cl63": "Ga55 2.34, In53 2.65"}, "bader_charges_e": {"In53": 0.88, "Ga55": 1.41, "As58": -0.33, "Cl63": -0.62}, "gap_eV": {"r²SCAN+rVV10": 1.68, "HSE06-D3(BJ)": 2.06}, "band_edges_from_the_vacuum_eV": {"r²SCAN+rVV10": {"highest_filled": -5.94, "lowest_empty": -4.26}, "HSE06-D3(BJ)": {"highest_filled": -6.11, "lowest_empty": -4.06}}, "dipole_e_Å": -0.43}, {"state": "the path's start", "is": "a minimum", "energy_eV": 0.0, "lengths_Å": {"Ga55–As58": 2.45, "Cl63–In53": 2.65}}, {"state": "the path's end", "is": "no minimum, but the point to which the atoms were dragged", "energy_eV": 1.28, "lengths_Å": {"Ga55–As58": 4.14, "Cl63–In53": 4.48}}, {"state": "the surface after the step", "is": "a minimum", "stiff_vibrations_per_cm": [2098], "bonded_neighbours_Å": {"In53": "As50 2.58, As58 2.58, As38 2.61", "As58": "H66 1.53, In53 2.58, In42 2.65"}, "bader_charges_e": {"In53": 0.7, "As58": -0.17}, "gap_eV": {"r²SCAN+rVV10": 1.64, "HSE06-D3(BJ)": 2.01}, "band_edges_from_the_vacuum_eV": {"r²SCAN+rVV10": {"highest_filled": -5.13, "lowest_empty": -3.48}, "HSE06-D3(BJ)": {"highest_filled": -5.29, "lowest_empty": -3.27}}, "dipole_e_Å": 0.22}, {"state": "the leaving gas", "is": "a molecule of GaCl₃", "bonded_neighbours_Å": {"Ga55": "Cl61 2.10, Cl65 2.10, Cl63 2.10", "Cl63": "Ga55 2.10"}, "bader_charges_e": {"Ga55": 1.57, "Cl63": -0.53}, "homo_lumo_gap_eV": {"r²SCAN+rVV10": 5.63, "HSE06-D3(BJ)": 6.59}}]}, "structures": {"about": "Positions in Å of the reacting groups and the atoms that hold them, with the vacuum along +z. The minima and saddles are r²SCAN+rVV10's. The slab is periodic in its plane, so two bonded atoms may be printed a cell apart.", "the path's start": "As38 2.58 3.53 12.49; In42 6.91 5.87 12.47; As50 2.59 7.49 14.81; In53 3.38 5.07 14.42; Ga55 5.55 3.34 16.64; As58 5.98 4.85 14.76; Cl61 5.98 1.23 16.54; Cl63 3.21 3.47 16.52; Cl65 6.17 4.31 18.45; H66 6.10 6.10 15.61", "the surface after the step": "As38 2.58 3.55 12.48; In42 6.76 5.77 12.68; As50 2.62 7.48 14.77; In53 3.61 5.16 14.25; As58 6.02 4.53 14.91; H66 6.15 5.87 15.65"}, "run_times": ["search for the lowest product with the learned potential PET-MAD and D3(BJ), 6 runs (62 to 66 atoms): 89 to 164 s each on 16 vCPUs (AMD EPYC, Intel Xeon).", "r²SCAN+rVV10 relaxation in VASP, with the learned potential PET-MAD choosing the steps, 19 runs (60 to 66 atoms): 667 to 2,301 s each on 32 vCPUs (AMD EPYC, Intel Xeon).", "r²SCAN+rVV10 single point in VASP, after a rough start in RPBE, 22 runs (60 to 66 atoms): 629 to 2,227 s each on 32 vCPUs (AMD EPYC, Intel Xeon).", "r²SCAN+rVV10 relaxation of a molecule in VASP, with the learned potential PET-MAD choosing the steps, 3 runs (2 to 4 atoms): 57 to 271 s each on 8 vCPUs (AMD EPYC, Intel Xeon).", "r²SCAN+rVV10 single point of a molecule in VASP, after a rough start in RPBE, 3 runs (2 to 4 atoms): 91 to 206 s each on 8 vCPUs (AMD EPYC, Intel Xeon).", "relaxations with the learned potential PET-MAD and D3(BJ) (66 atoms): 96 s on 8 vCPUs (Intel Xeon).", "search for the step's paths with the learned potential PET-MAD and D3(BJ) (66 atoms): 186 s on 16 vCPUs (AMD EPYC).", "starts for a second search with the learned potential PET-MAD and D3(BJ) (66 atoms): 132 s on 8 vCPUs (Intel Xeon).", "searches for saddles and their ends with a learned potential, and not DFT (66 atoms): 6 s on one shared H100.", "r²SCAN+rVV10 search for saddles and their ends in VASP, with the learned potential PET-MAD choosing the steps (66 atoms): 9,646 s on 32 vCPUs (Intel Xeon).", "first guesses at the step's saddles with the learned potential PET-MAD and D3(BJ) (66 atoms): 127 s on 16 vCPUs (Intel Xeon).", "relaxations with a learned potential, and not DFT (62 atoms): 2 s on one shared H100.", "checks of the proposed structures with the learned potential PET-MAD and D3(BJ) (66 atoms): 37 s on 8 vCPUs (AMD EPYC).", "rev-vdW-DF2 single point of a molecule in VASP, after a rough start in RPBE (4 atoms): 67 s on 8 vCPUs (AMD EPYC).", "RPBE single point of a molecule in VASP, after a rough start in RPBE (4 atoms): 36 s on 8 vCPUs (AMD EPYC).", "HSE06-D3(BJ) single point of a molecule in VASP, after a rough start in RPBE (4 atoms): 52 s on 8 vCPUs (AMD EPYC).", "rev-vdW-DF2 single point in VASP, after a rough start in RPBE, 2 runs (62 to 66 atoms): 1,193 to 1,196 s each on 32 vCPUs (AMD EPYC).", "RPBE single point in VASP, after a rough start in RPBE, 2 runs (62 to 66 atoms): 606 to 825 s each on 32 vCPUs (AMD EPYC).", "HSE06-D3(BJ) single point in VASP, after a rough start in RPBE, 2 runs (62 to 66 atoms): 1,985 to 3,026 s each on 32 vCPUs (AMD EPYC, Intel Xeon).", "r²SCAN+rVV10 force constants by finite differences in VASP, 2 runs (62 to 66 atoms): 7,532 to 10,244 s each on 32 vCPUs (AMD EPYC).", "r²SCAN+rVV10 force constants by finite differences in VASP (4 atoms): 1,079 s on 8 vCPUs (AMD EPYC)."]}